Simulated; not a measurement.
{"formula": "TlTbCdCl6", "space_group": "P-31c", "property": "band gap", "method": {"name": "HSE06, without phonons or spin–orbit coupling, but for the values that name the coupling", "program": "our DFT code"}, "notes": ["Real 4f levels can lie within the gap, and absorb light below it.", "In our tests on five halides of Tl or Pb, HSE06's gap with the coupling was 0.4 to 1.0 eV narrower than the measured one.", "The remaining notes are on the crystal's structure and ground state.", "Tb is calculated as trivalent, with its 4f electrons held in the core, so their moment and levels are left out. Its PAW file is pslibrary's, regenerated with an added f projector that was set by agreement with VASP.", "The ground state's values with spin–orbit coupling are our DFT code's without it, plus the changes that VASP finds in r²SCAN, since our DFT code can't add it with our PAW files that hold 4f electrons in the core."], "structure": {"cell": {"a": 6.886, "c": 13.295}, "sites": [["Tl", "2b", 0, 0, 0], ["Tb", "2c", "1/3", "2/3", 0.25], ["Cd", "2d", "2/3", "1/3", 0.25], ["Cl", "12i", -0.0024, 0.3754, 0.1355]], "relaxed_in": "r²SCAN+rVV10", "starting_structure": "a calculated one from the Alexandria database"}, "values": {"band_gap_eV": 4.65, "gap_type": "direct", "valence_top_at": "Γ", "conduction_bottom_at": "Γ", "least_direct_gap_eV": 4.65, "band_gap_with_spin_orbit_eV": 4.61, "least_direct_gap_with_spin_orbit_eV": 4.61}, "ground_state": {"method": "r²SCAN+rVV10", "program": "our DFT code", "energy_above_hull_meV_per_atom": 44, "band_gap_eV": 3.99, "band_gap_with_spin_orbit_eV": 3.95, "magnetic_order_without_4f_moments": "none"}, "notes_on_the_results": {"notes": ["The gap with spin–orbit coupling is HSE06's, less the 0.04 eV that the coupling takes from the gap in VASP's r²SCAN on this structure. That is only an estimate. The least direct gap with it is estimated in the same way. The coupling can't be added in our DFT code, since our PAW files with 4f electrons in the core are only scalar-relativistic."], "on_the_method": {"known_error": "In our tests on ten ionic halides to which it gave 4 to 6 eV, HSE06 was 1.1 to 2.6 eV narrower than the measured band gap."}}, "run_times": {"this_property": ["Our DFT code, HSE06 single point with band energies (18 atoms, 12 k-points, bands at 4 k-points): 3.3 min on 16 vCPUs (Intel Xeon)."]}}